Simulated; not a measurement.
{"material": "amorphous Ge₂₉Te₇₁", "family": "infrared chalcogenide glasses", "design": {"base": "Te", "second": "Ge", "second_percent": 29, "third": null, "third_percent": 0, "fourth": null, "fourth_percent": 0}, "nominal_atomic_percent": {"Ge": 29.0, "Te": 71.0}, "method": "A learned potential (a NEP) cooled 6 melts of about 100 atoms (starting temperature 1200 K) at 0.7 K/ps, under 0.3 GPa, and another, PET-MAD, annealed them. r²SCAN+rVV10 then relaxed each glass's atoms and volume at 0 K. The melts were cooled under a load, which was chosen to bring six trial glasses near their measured densities. So fast a quench leaves more disorder than a real glass has, and the composition may really crystallise or unmix. VASP then calculated the cells in r²SCAN+rVV10 at one k-point, without spin. A cell counts as relaxed if no force is over 0.15 eV/Å. A learned potential proposes how the ions follow a strain or a field, and directions in which it slides are pinned. That can leave one cell's modulus a fifth too high. The moduli are Voigt's averages, an upper bound. Neighbours are counted within 0.4 Å of the sum of their covalent radii but not across four-membered rings, and their means are over the atoms. The mean bond length averages each kind of bond's median. The formation energy is from the elements' crystals and molecules, whose runs had their own cutoff and k-meshes, with no correction. The electrons' responses are plain r²SCAN's. The spectrum is of independent electrons on a finer mesh, with the empty bands raised by HSE06's shift. Tauc's line is fitted where α is 100,000 to 400,000 per cm. The index is at 1550 nm, from that spectrum alone. The index leaves out the defects' absorption, below the Tauc gap or under 0.25 eV in r²SCAN. A nearly gapless cell's index can be a fifth from the others'.", "check_against_measurements": {"summary": "Against measurements on chalcogenide films and glasses, this method's mean error, and its root-mean-square error in a change, were: density 3% low and 4% (32 cases, and 1 with no value); Young's modulus 14% low and 20% (32 cases); index 7% high and 11% (18 cases); dielectric constant κ 4% high and 24% (8 cases, and 2 with no value); Tauc gap 22% low and 29% (27 cases). Over amorphous materials of all sorts, they were 1% high and 2% for 50 bond lengths, and 1% high and 13% for 53 coordination numbers. Between like materials the Tauc gap did no better than predicting no change. There were too few cases to judge dielectric constant κ. No formation energy or thermal conductivity was compared.", "properties": {"density": {"bar": "met", "least_change_taken_as_resolved": "10%"}, "Young's modulus": {"bar": "missed, with an error in a change of 20%, against a bar of 13% and 44% for predicting no change", "least_change_taken_as_resolved": "22%"}, "refractive index": {"bar": "missed, with an error in a change of 11%, against a bar of 3.5% and 22% for predicting no change", "least_change_taken_as_resolved": "13%"}, "mean bond length": {"bar": "missed, with an error in a change of 2.7% among films, against a bar of 2% and 22% for predicting no change", "least_change_taken_as_resolved": "4%"}, "mean coordination number": {"bar": "missed, with an error in a change of 13% (15% among films), against a bar of 10% and 69% for predicting no change", "least_change_taken_as_resolved": "17%"}}, "failed": {"Tauc gap, between like materials": "an error in a change of 29%, against a bar of 9% and 24% for predicting no change"}}, "remarks": ["Tauc's line is fitted to the cells' mean r²SCAN spectrum of independent electrons, raised by that much, where α is 100,000 to 400,000 cm⁻¹."], "density_g_per_cm3": {"mean": 5.396, "standard_error": 0.035, "cells": 6}, "youngs_modulus_gpa": {"mean": 20.706, "standard_error": 0.804, "cells": 6}, "refractive_index": {"mean": 4.426, "standard_error": 0.101, "cells": 4}, "tauc_gap_ev": {"mean": 0.508, "standard_error": 0.045, "cells": 4}, "mean_coordination": {"mean": 2.627, "standard_error": 0.025, "cells": 6}, "mean_bond_length_angstrom": {"mean": 2.674, "standard_error": 0.005, "cells": 6}, "formation_energy_ev_per_atom": {"mean": 0.065, "standard_error": 0.002, "cells": 6}, "reuss_lower_bound_on_youngs_modulus_gpa": 19.314, "neighbours": {"Ge": {"Ge": {"number": 0.23, "median_distance_angstrom": 2.517}, "Te": {"number": 3.483, "median_distance_angstrom": 2.637}}, "Te": {"Ge": {"number": 1.423, "median_distance_angstrom": 2.637}, "Te": {"number": 0.761, "median_distance_angstrom": 2.829}}}, "spectrum": {"note": "Near and below the gap it includes the defect states that so fast a quench leaves.", "photon_energy_ev": [0.5, 1.0, 1.5, 2.0, 2.5, 3.0, 3.5], "epsilon_2": [8.048, 7.799, 13.2, 14.616, 14.602, 12.981, 11.863]}, "notes_on_the_results": {"remarks": ["Cell 1 gave no response to a field. Its gap in r²SCAN is under 0.25 eV, which is too narrow for a finite field.", "Cell 2 gave no response to a field. Its gap in r²SCAN is under 0.25 eV, which is too narrow for a finite field.", "Cell 3 gave no response to a field. Its ε∞ was very uneven or far too large, as a level in the gap can make it, and is left out.", "HSE06's highest filled and lowest empty levels at Γ, which may be a defect's, lie 0.16, 0.48, 0.52, 0.63 eV apart in the cells. It puts the six levels on each side of the gap 0.29 eV further apart, on average, than r²SCAN does.", "The cells' own indices are 4.178, 4.601, 4.333, 4.611, and those cells' mean density is 5.400 g/cm³.", "These cells' mean spectrum absorbs at the index's wavelength (α is about 60,000 cm⁻¹), so that figure is the real part."]}, "run_times": ["melt and quench on a learned NEP in LAMMPS, and an anneal on PET-MAD-S 1.6, 6 runs (100 atoms): 954 to 1,323 s each on 4 vCPUs (AMD EPYC).", "r²SCAN+rVV10 relaxation in VASP, 6 runs (100 atoms): 780 to 1,800 s each on 16 vCPUs (AMD EPYC, Intel Xeon).", "r²SCAN response to a field in VASP, with no result, 2 runs: 62 to 106 s each on 16 vCPUs (Intel Xeon).", "r²SCAN+rVV10 elastic constants in VASP, 6 runs (100 atoms): 850 to 1,568 s each on 16 vCPUs (AMD EPYC, Intel Xeon).", "HSE06 levels in VASP, 4 runs (100 atoms): 187 to 1,286 s each on 16 vCPUs (AMD EPYC, Intel Xeon).", "r²SCAN optical spectrum in VASP, 4 runs (100 atoms): 486 to 1,096 s each on 16 vCPUs (AMD EPYC, Intel Xeon).", "r²SCAN response to a field in VASP, 2 runs (100 atoms): 4,077 to 4,292 s each on 16 vCPUs (AMD EPYC).", "r²SCAN+rVV10 force constants in VASP, 2 runs (100 atoms): 515 to 1,008 s each on 16 vCPUs (AMD EPYC, Intel Xeon)."]}